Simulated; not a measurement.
{"formula": "RbPTeSe3", "space_group": "C2/m", "property": "electric field gradients and quadrupole couplings", "method": {"name": "r²SCAN+rVV10", "program": "our DFT code", "known_error": "In our tests on 74 crystals, 83 quadrupole couplings of various elements lay typically 10% from the measured ones, and within 25% four times in five, though small ones can be far off."}, "notes": ["The gradients are for atoms at rest. Vzz is the tensor's principal value of largest size. A coupling is the size of eQVzz/h, for the isotope's tabulated quadrupole moment Q (Stone, IAEA, INDC(NDS)-0833, 2021). A site's number counts its element's sites in the structure's order.", "Spin–orbit coupling is left out, which can move the gradients at and beside Te. In our tests it moved some heavy elements' by next to nothing, and Bi's in Bi₂Se₃ by over half."], "caution": "Some of these results are doubtful; see the notes after them.", "structure": {"cell": {"a": 12.623, "b": 6.937, "c": 8.77, "beta": 114.37}, "sites": [["Rb", "4i", 0.1997, 0, 0.7655], ["P", "4i", 0.4835, 0, 0.3642], ["Te", "4g", 0, 0.2427, 0], ["Se", "4i", 0.3001, 0, 0.2142], ["Se", "8j", 0.0836, 0.2436, 0.3472]], "relaxed_in": "r²SCAN+rVV10", "starting_structure": "a calculated one from the Alexandria database"}, "values": {"sites": {"Rb": {"Vzz_1e21_V_per_m2": -2.75, "asymmetry": 0.33, "Vzz_axis": "along b (towards a neighbouring Se)", "isotope": "87Rb", "quadrupole_coupling_size_MHz": 8.88, "highest_NQR_line_MHz": 4.52}, "P": {"Vzz_1e21_V_per_m2": -1.85, "asymmetry": 0.4}, "Te": {"Vzz_1e21_V_per_m2": -89.0, "asymmetry": 0.66}, "Se1": {"Vzz_1e21_V_per_m2": 49.6, "asymmetry": 0.05}, "Se2": {"Vzz_1e21_V_per_m2": 37.0, "asymmetry": 0.85}}}, "ground_state": {"method": "r²SCAN+rVV10", "program": "our DFT code", "energy_above_hull_meV_per_atom": 20, "magnetic_order": "none"}, "repeats": [{"of": "a calculation of field gradients", "report": ["Electric field gradients at Rb, by VASP in r²SCAN+rVV10, for the crystal at rest. Vzz is the tensor's principal value of largest size, in 10²¹ V/m², and η its asymmetry. C_Q is the size of eQVzz/h, for ⁸⁷Rb, which has spin 3/2 and Q = +133.5 mb. Every atom is held where it was in our DFT code's calculation of the field gradients.", "Rb: Vzz = −2.88 along b (towards a neighbouring Se) and η = 0.33, so ⁸⁷Rb has C_Q = 9.28 MHz and its NQR line at 4.72 MHz.", "Vzz at other sites: P −1.90, Te −86.6, Se1 +48.5, Se2 +36.3 (with η = 0.85, so of unsure sign).", "Spin–orbit coupling is left out, which can move the gradients at and beside Te.", "In our tests in r²SCAN, gradients of over 10²¹ V/m² differed between the two codes by 2.5% in the median, and by 14% or more at one site in ten.", "The number of sites follows from the structure, which the repeat holds, so it isn't checked."]}], "notes_on_the_results": {"notes": ["At P, Te, Se1 and Se2, a coarser mesh of k-points may change the gradient by up to a quarter, or by 0.04 × 10²¹ V/m² where it is small.", "Where the asymmetry is near 1, Vzz's sign and axis say little."]}, "run_times": {"this_property": ["Our DFT code, r²SCAN+rVV10 single point with electric field gradients, 2 runs (12 atoms): 19 s (245 k-points) and 35 s (567 k-points) on 16 vCPUs (Intel Xeon)."]}}